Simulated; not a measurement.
{"formula": "SrCoGa5", "space_group": "P4/mmm", "property": "electric field gradients and quadrupole couplings", "method": {"name": "r²SCAN", "program": "dft", "known_error": "In our tests on 74 crystals, 83 quadrupole couplings of various elements lay typically 10% from the measured ones, and within 25% four times in five, though small ones can be far off."}, "notes": ["The gradients are for atoms at rest. Vzz is the tensor's principal value of largest size. A coupling is the size of eQVzz/h, for the isotope's tabulated quadrupole moment Q (Stone, IAEA, INDC(NDS)-0833, 2021). A site's number counts its element's sites in the structure's order.", "The remaining notes are on the crystal's structure and ground state.", "r²SCAN puts the magnetic metals Cr, Fe and Co too low in energy beside many of their compounds, so one that has been made can seem unstable, most of all where that element is among its competing phases."], "caution": "Some of these results are doubtful; see the notes after them.", "values": {"sites": {"Sr": {"Vzz_1e21_V_per_m2": 0.98, "asymmetry": 0.0, "isotope": "87Sr", "quadrupole_coupling_size_MHz": 7.26, "highest_NQR_line_MHz": 1.21}, "Co": {"Vzz_1e21_V_per_m2": -1.89, "asymmetry": 0.0, "isotope": "59Co", "quadrupole_coupling_size_MHz": 19.2, "highest_NQR_line_MHz": 4.11}, "Ga1": {"Vzz_1e21_V_per_m2": 2.91, "asymmetry": 0.0, "Vzz_axis": "along c", "isotope": "69Ga", "quadrupole_coupling_size_MHz": 12.0, "highest_NQR_line_MHz": 6.02}, "Ga2": {"Vzz_1e21_V_per_m2": 12.3, "asymmetry": 0.46, "Vzz_axis": "at right angles to c", "isotope": "69Ga", "quadrupole_coupling_size_MHz": 50.8, "highest_NQR_line_MHz": 26.3}}}, "structure": {"cell": {"a": 4.292, "c": 7.008}, "sites": [["Sr", "1a", 0, 0, 0], ["Co", "1b", 0, 0, 0.5], ["Ga", "1c", 0.5, 0.5, 0], ["Ga", "4i", 0, 0.5, 0.3193]], "relaxed_in": "r²SCAN", "starting_structure": "a calculated one from the Alexandria database"}, "ground_state": {"method": "r²SCAN", "program": "dft", "energy_above_hull_meV_per_atom": 190, "magnetic_order": "none"}, "notes_on_the_results": {"notes": ["By Löwdin's projections, Ga1's p orbital along the axis of Vzz holds 0.59 electrons, and the two across it 0.64 each on average; Ga2's p orbital along the axis of Vzz holds 0.49 electrons, and the two across it 0.74 each on average. These counts move charge from anions to cations, so they compare only between sites with like neighbours, and to about 0.03 electron. In our tests such counts followed large changes of a gradient, but not always those of about 10%.", "At Sr and Co, a coarser mesh of k-points may change the gradient by up to a quarter, or by 0.04 × 10²¹ V/m² where it is small."]}, "run_times": {"this_property": ["r²SCAN single point with electric field gradients (7 atoms, 3,072 k-points): 20 s on 16 vCPUs (Intel Xeon).", "r²SCAN single point with electric field gradients (7 atoms, 1,440 k-points): 43 s on 4 vCPUs (Intel Xeon).", "r²SCAN single point (7 atoms, 640 k-points): 34 s on 4 vCPUs (Intel Xeon).", "Together these used 10 vCPU-minutes."]}}